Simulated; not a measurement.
{"step": "CH2CH* → C2H2* + H*", "face": "Ir(100)", "about": "Part of a network of reactions for the thermal atomic layer deposition of Ir on itself. The slab was cut from the crystal at rev-vdW-DF2's lattice (a = 3.859 Å), and is 7.7 Å thick, with its lowest 60% of atoms held. In rev-vdW-DF2 its surface energy is 22% above that of the lowest face that was tried, (111). In rev-vdW-DF2's tests of this slab with Cl, CO and an adatom, a finer k-mesh than the energies' moved an energy of adsorption by up to 0.009 eV (0.5%), a wider cell (where the site was the same) by 0.02 eV (0.9%), and more held layers by 0.06 eV (3.3%), where the percentages are of those energies' mean size. This face is as it was cut. A real clean Ir(100) takes on a denser, nearly hexagonal top layer, which many adsorbates undo, and which wasn't calculated.", "method": "Plane-wave PAW DFT in our DFT code. rev-vdW-DF2 made the structures and vibrations, from starts that learned potentials proposed, and r²SCAN+rVV10, optB88-vdW and RPBE are single points on those structures. optB88-vdW is close kin to rev-vdW-DF2, so their agreement shows little, and RPBE has no dispersion, so it binds large fragments too weakly. A star marks what is adsorbed. Each fragment is alone in its cell on a clean face, where a film that grows is crowded and rough. Energies are electronic, with no zero-point energy unless they say so. The slab is Ir80, with its lowest 48 atoms held, in a cell of 1.19 nm² by 22.5 Å, with a dipole correction. Its k-mesh is 2×2 shifted for structures and 3×3 shifted for energies, which are extrapolated from a Gaussian smearing of 0.2 eV. Each energy had a search for lower electronic states. rev-vdW-DF2's also tested for a magnet, and the other methods have spin only where it found one. Wavenumbers are with the slab held still, so by the reduced mass the stretch of a bond to one of its atoms is too low, by up to about half where that atom is much the lighter. Reactants and products are each at their lowest found, and apart, from runs that aren't among those timed here. Atoms count as bonded within 1.22 times the sum of their covalent radii plus 0.1 Å, and hollows of different stacking aren't told apart.", "search": "The learned potential PET-MAD began 18 scans and 40 guesses with the bonds half made, and refined the lowest, which it also tried at 24 other places. Another learned potential climbed from 32 copies of the lowest tops. DFT tried 2 of the lowest paths, and a lower one may exist. Moves between sites and conformers are taken to be faster than the step. One calculator jumped between all these structures, which is the likely cause of any warning on its trajectory's energy.", "known_errors": ["Against 15 barriers of small molecules on Ru, Rh, Ir and NiAl, derived from measurements (three are those of functionals that match molecular beams, one of them RPBE), the mean absolute error was 0.41 eV (46% of the mean size) in rev-vdW-DF2, 0.50 (55%) in r²SCAN+rVV10, 0.35 (39%) in optB88-vdW and 0.16 (18%) in RPBE. On average rev-vdW-DF2 put the 7 from the gas 0.56 eV (77%) too low, the 5 splittings on the surface 0.29 eV (31%) too low and the 3 recombinations 0.28 eV (22%) too high. In rev-vdW-DF2, 29 differences between them of over 0.2 eV (0.87 on average) were 58% off, and 86% had the right sign. So rev-vdW-DF2 missed our pass mark (0.2 eV and 25%, with differences under 50% off and 85% right in sign). RPBE met it. Trends between faces are barely tested. No measured case had a halogen, a precursor or a large ligand, or was on Mo or a silicide.", "A random 162 steps were searched again on PET-MAD alone, about three times as hard and from another seed. In rev-vdW-DF2 its top was over 0.1 eV lower (about 14% of a typical barrier) in 24, and that much higher in 11. Only 10 of the lower ones were converged saddles that lead to the products, and those were at most 0.5 eV lower.", "As a test of the program alone, VASP made r²SCAN+rVV10 single points on the same structures for 1099 steps of smaller fragments without spin. Its barriers differed from our DFT code's by a mean 0.004 eV (0.6% of their mean size), and by at most 0.03."], "outcome": "The top is a saddle that was converged on DFT's forces, with a negative curvature along its mode. DFT relaxations from its two sides gave the structures before and after it. Those could stop at 0.05 eV/Å, so either may be a shelf and no true minimum.", "top_above_the_reactants_eV": {"rev-vdW-DF2": 0.27, "r²SCAN+rVV10": 0.22, "optB88-vdW": 0.27, "RPBE": 0.26, "range": "0.05 eV, 20% of their mean size (0.05 eV without RPBE)"}, "reaction_energy_eV": {"rev-vdW-DF2": -0.76, "r²SCAN+rVV10": -0.83, "optB88-vdW": -0.77, "RPBE": -0.74, "range": "0.09 eV, 12% of their mean size (0.07 eV without RPBE)", "signs": "agree"}, "rates": {"about": "By transition-state theory, at kT/h over the highest in free energy of the top and the two sides, with no tunnelling, diffusion or count of equivalent paths. Where two fragments meet, a constant is per site, and is to be multiplied by both coverages. The adsorbate's atoms vibrate harmonically on a rigid slab, with imaginary modes and those under 50 cm⁻¹ raised to that, which understates the entropy of what is loosely bound.", "°C": [200, 300, 400], "forward": {"rev-vdW-DF2_zero_point_change_to_the_top_eV": -0.05, "rev-vdW-DF2_prefactor_over_the_top_at_300_°C_per_s": "9.2e+12", "log10_rate_constant_per_s": {"rev-vdW-DF2": [10.6, 11.0, 11.4], "r²SCAN+rVV10": [11.0, 11.4, 11.7], "optB88-vdW": [10.5, 11.0, 11.3], "RPBE": [10.6, 11.1, 11.4], "range": [0.5, 0.4, 0.4], "range_without_RPBE": [0.5, 0.4, 0.4]}}, "backward": {"rev-vdW-DF2_zero_point_change_to_the_top_eV": -0.01, "rev-vdW-DF2_prefactor_over_the_top_at_300_°C_per_s": "9.2e+12", "log10_rate_constant_per_s": {"rev-vdW-DF2": [2.0, 4.0, 5.3], "r²SCAN+rVV10": [1.8, 3.8, 5.2], "optB88-vdW": [2.0, 4.0, 5.3], "RPBE": [2.4, 4.3, 5.6], "range": [0.6, 0.5, 0.4], "range_without_RPBE": [0.2, 0.2, 0.1]}}}, "in_rev-vdW-DF2": {"apart": {"CH2CH*": "C to 2 Ir (×2); H to 1 Ir", "C2H2*": "C to 2 Ir (×2)", "H*": "H to 2 Ir"}, "along_the_path": {"before": {"eV_against_the_top_on_the_structures_mesh": -0.09, "parting_C3–H5_Å": 1.17, "bonded": "C to 2 Ir (×2); H to 1 Ir"}, "top": {"eV_against_the_top_on_the_structures_mesh": 0.0, "parting_C3–H5_Å": 1.44, "bonded": "C to 2 Ir (×2); H to 1 Ir"}, "after": {"eV_against_the_top_on_the_structures_mesh": -0.43, "parting_C3–H5_Å": 2.39, "bonded": "C to 2 Ir (×2); H to 2 Ir"}}, "at_the_top": {"bonds_to_the_slab_Å": {"C1–Ir(s)": [2.03, 2.16], "C3–Ir(s)": [2.15, 2.17], "H5–Ir(s)": [1.73]}, "own_bonds_Å": {"C1–H2": 1.1, "C1–C3": 1.43, "C3–H4": 1.09}, "bader_charge_e": -0.3, "bader_charges_e": {"C1": -0.23, "H2": 0.08, "C3": -0.25, "H4": 0.08, "H5": 0.02}, "work_function_eV": {"clean": 5.81, "with_it": 5.36}, "d_band_centre_of_the_bonded_atoms_when_clean_eV": -2.02, "largest_move_of_a_slab_atom_Å": 0.16, "wavenumbers_cm-1": "749i 263 281 339 493 560 615 790 905 1032 1156 1168 1613 3007 3036", "structure_Å": "C1 0.00 0.00 1.62; H2 -0.10 -0.66 2.49; C3 1.01 1.02 1.67; H4 1.63 1.13 2.56; H5 0.30 2.26 1.42; Ir(s) -1.31 -0.27 0.09; Ir(s) 1.50 -0.38 0.11; Ir(s) 1.41 2.47 0.11"}}, "run_times": ["a search for a fragment's poses with the learned potential PET-MAD (85 atoms): 226 s on 16 vCPUs (Intel Xeon).", "a search for a step's saddles with the learned potential PET-MAD (85 atoms): 1,167 s on 16 vCPUs (AMD EPYC).", "rev-vdW-DF2 search for a saddle and its ends in our DFT code, with the learned potential PET-MAD choosing the steps (85 atoms): 696 s on 16 vCPUs (AMD EPYC).", "rev-vdW-DF2 relaxation of a slab in our DFT code (80 atoms): 58 s on 16 vCPUs (Intel Xeon).", "rev-vdW-DF2 single point on a slab in our DFT code, with a search for lower electronic states, 3 runs (80 to 85 atoms): 42 to 1,178 s each on 16 vCPUs (AMD EPYC, Intel Xeon).", "r²SCAN+rVV10 single point on a slab in our DFT code, with a search for lower electronic states, 2 runs (80 to 85 atoms): 184 to 246 s each on 16 vCPUs (AMD EPYC, Intel Xeon).", "optB88-vdW single point on a slab in our DFT code, with a search for lower electronic states, 2 runs (80 to 85 atoms): 65 to 99 s each on 16 vCPUs (AMD EPYC, Intel Xeon).", "RPBE single point on a slab in our DFT code, with a search for lower electronic states, 2 runs (80 to 85 atoms): 71 to 84 s each on 16 vCPUs (AMD EPYC, Intel Xeon).", "searches for saddles and their ends with a learned potential, and not DFT (85 atoms): 16 s on one shared H100.", "rev-vdW-DF2 force constants of an adsorbate by finite differences in our DFT code (85 atoms): 1,613 s on 16 vCPUs (Intel Xeon)."]}